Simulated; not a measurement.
{"formula": "PdPtSe4", "space_group": "C2/m", "property": "optical response and colour of a metal", "method": {"name": "r²SCAN+rVV10", "program": "dft", "known_error": "In our tests on 21 metals, its reflectance near 633 nm missed the measured one by 4 percentage points in the median, but by 19 to 28 in copper, TiN and AuAl₂, and in an earlier test by 38 in VN."}, "notes": ["The spectrum is that of independent particles, without local fields or spin–orbit coupling. The free electrons' damping isn't calculated, but taken as 0.1 eV. The transitions between bands are smeared by 0.1 eV, and their lifetimes, which would smooth peaks and dips, are left out.", "A reflectance is a flat surface's at normal incidence, and the colour is that of its mirror reflection in daylight. They and ε are means over polarisations. The film is free-standing and has that mean ε, and the sunlight is AM1.5G. The sphere is far smaller than the wavelength, and a value for a range is a mean over photon energy. The dip is the lowest clear local minimum from 390 to 750 nm, and its place is only rough.", "Local fields would change ε most for light polarised perpendicular to its layers.", "The lowest plasmon is taken as the first energy at which ε₁ rises through zero with an ε₂ under 2, or under 5 if that zero is sharp. The strongest peak of energy loss can lie far higher. Over 8 eV ε₁ often grazes zero, so the plasmon can be many eV wide, and another zero could have counted. Its energy hasn't been tested against measurement."], "values": {"unscreened_plasma_energy_of_free_electrons_eV": 3.04, "least_unscreened_plasma_energy_over_polarisations_eV": 2.78, "polarisation_of_plasmon_and_onset": "in the direction in which the crystal conducts best", "lowest_plasmon_eV": 21.29, "interband_onset_eV": null, "reflectance_percent": {"450 nm": 60, "550 nm": 57, "633 nm": 56, "650 nm": 56}, "permittivity_at_633_nm": {"ε1": 1.3, "ε2": 25}, "dip_in_reflectance": {"wavelength_nm": 740, "reflectance_percent": 56}, "interband_ε2": {"0.5 eV": 31, "0.75 eV": 28, "1 eV": 40, "1.25 eV": 38, "1.5 eV": 27, "2 eV": 25, "3 eV": 13, "5 eV": 4.3}, "colour_CIELAB": {"L*": 80, "a*": -1, "b*": -3, "C*": 3}, "sunlight_absorbed_by_an_opaque_piece_percent": 42, "daylight_through_a_10_nm_film_percent": 18, "width_of_hyperbolic_range_eV": 0.0, "absorption_of_a_small_sphere_in_water_um2_per_um3": {"400 to 700 nm": 13, "700 to 1350 nm": 4.3}, "mean_interband_ε2_from_800_to_2500_nm": 34}, "structure": {"cell": {"a": 11.949, "b": 3.747, "c": 6.486, "beta": 122.83}, "sites": [["Pd", "2a", 0, 0, 0], ["Pt", "2d", 0, 0.5, 0.5], ["Se", "4i", 0.1276, 0, 0.4619], ["Se", "4i", 0.3699, 0, 0.0383]], "relaxed_in": "r²SCAN+rVV10", "starting_structure": "a calculated one from the Alexandria database"}, "ground_state": {"method": "r²SCAN+rVV10", "program": "dft", "energy_above_hull_meV_per_atom": 3, "magnetic_order": "none"}, "notes_on_the_results": {"notes": ["The free electrons' plasma energy is 3.04 eV (3.3 along b, 3.1 at 23° from c and 2.8 at 56° from a). The plasmon is given for light polarised in the direction in which the crystal conducts best. That polarisation's ε₁ first rises through zero at 0.47 eV, but with an ε₂ of 42 that is too damped to count as a plasmon. The lowest zero that is sharp, or has little loss, is the plasmon at 21.29 eV.", "Up to 8 eV, the mean ε₂ of the transitions between bands has a local peak of 46 at 1.1 eV. For light polarised in the direction in which the crystal conducts best, the ε₂ of the transitions between bands is already over 1 at 0.3 eV, the lowest energy that is looked at, so no onset is given. A clear window, in which it stays under 1 just above the plasmon, is looked for only where the plasmon lies under 5 eV.", "At 633 nm, by axis, ε is −0.70 + 26i at 18° from c, −0.70 + 28i along b and 5.3 + 21i at 51° from a. Depending on the polarisation, the reflectance runs from 50 to 59%, a contrast of 9 points.", "Between 0.5 and 5 eV, a small sphere of it in water absorbs with its most prominent peak at 4.91 eV, where its cross-section for each volume is 97 μm² per μm³ and ε is −1.8 + 3.7i for the polarisation that absorbs most. The sphere's plasmon needs ε₁ near −3.5 and a small ε₂.", "From 4.10 eV to 4.89 eV, ε₁ is negative for one polarisation and positive for another, and that is the widest of several such stretches. But to count as hyperbolic it has to be larger in size than ε₂ in both, and no such range is 0.05 eV wide. Within that stretch it comes nearest at 4.36 eV, where ε is −2.3 + 5.1i along b and 2.6 + 5.7i nearly perpendicular to the bc plane."]}, "run_times": {"this_property": ["r²SCAN+rVV10 single point with independent-particle optics (6 atoms, 540 k-points, 270-point k-mesh for the optics, 98 bands, k·p interpolation between the k-points): 94 s on 4 vCPUs (AMD EPYC)."]}}